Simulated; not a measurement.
{"molecule": "LaI2(OH)", "what": "The cross section and rate for the ionisation of hydroxodiiodolanthanum by electrons, with its polarisability, in the gas", "formula": "HI2LaO", "ligands": {"OH": "hydroxo"}, "about": "Each species is calculated as one molecule in vacuum, in its lowest form found. Molecules are chosen to fill series, and some have never been made.", "series": ["The ions of MI2(OH), in the gas", "The ions of La(OH)X2, in the gas", "The ions of LaI₃₋ₙ(OH)ₙ, in the gas"], "method": {"structure": "The lowest form found of the neutral, a singlet, from starts that the learned potential OrbMol-v2 proposed. It was relaxed in ωB97X-D3(BJ), in PySCF.", "cross_section": "The binary-encounter-Bethe (BEB) model of Kim and Rudd (Phys. Rev. A 50, 3954), a formula with no fitted constant, on the binding and kinetic energies of Hartree–Fock orbitals from PySCF 2.15.1. Those are in def2-TZVP. The level with the largest share (70%) of the orbital that ωB97X-D3(BJ)'s ion lacks is moved to ωB97M-V's vertical ionisation energy, as is any that lies above that, and the others keep Hartree–Fock's energies, which are often too deep. The rates depend strongly on those levels, so they're rougher than the peak. It's the total over all the ions that a collision gives, but leaves out excitation followed by autoionisation. Orbitals of like energies are listed together. Atoms beyond Ne have that basis uncontracted, and SBKJC core potentials, after Huo and Kim (Chem. Phys. Lett. 319, 576). Ionisation from those cores is left out.", "on_G₀W₀'s_levels": "The same sum, on ωB97X-D3(BJ)'s orbitals in that basis, with their binding energies from PySCF's G₀W₀ (density-fitted, by analytic continuation), and with no level moved. Each estimates a band of the photoelectron spectrum, without spin–orbit coupling, though beyond about 20 eV a real band often breaks up into satellites. Levels that DFT puts deeper than 40 eV only keep DFT's energies, and are marked so. A level's make-up is Löwdin's, in the free atoms' orbitals.", "dipole_and_polarisability": "ωB97M-V without its VV10 term, in PySCF, with all electrons in x2c-TZVPPall and diffuse functions. The polarisability is the electronic part alone, from the dipole in small static fields."}, "checks_against_measurements": ["On 1 measured peak cross section of a transition metal's compound, BEB on Hartree–Fock's levels is off by 0.30 Å² (2.0%), but that is too few to judge. BEB on G₀W₀'s levels is off by 9.7%.", "The rates, and the cross sections away from the peak, aren't checked.", "On 23 measured first photoelectron bands of transition metals' compounds (mostly closed shells), G₀W₀ is off by a mean of 0.25 eV (2.6%) and at most 0.7 eV, which passes the limit of 5% that was set beforehand. Their deeper levels aren't checked.", "On 16 measured polarisabilities (of hydrides, halides, three metallocenes and OsO4), ωB97M-V is off by a mean of 0.31 Å³ (3.6%), which passes the limit of 6% that was set beforehand, as do its trends. It had no case like this one, so this counts as unchecked."], "vertical_ionisation_energy_eV": {"ωB97M-V": 9.26, "PBE0-D3(BJ)": 8.86, "r²SCAN-D4": 8.7, "B2GP-PLYP-D3(BJ)": 9.17, "CCSD(T)": 9.22}, "Hartree–Fock_orbitals_[binding_eV,kinetic_eV,electrons]": [[9.8, 13.0, 2, "moved to the ionisation energy"], [10.0, 12.5, 6], [10.3, 16.4, 2], [10.9, 14.1, 2], [13.6, 54.5, 4], [17.4, 53.5, 2], [23.2, 11.6, 4], [28.8, 30.6, 2], [29.3, 23.4, 4], [35.7, 67.4, 2], [50.0, 17.2, 2], [558.9, 794.4, 2]], "BEB_cross_section_Å²": {"10 eV": 0.199, "12 eV": 2.41, "15 eV": 5.81, "20 eV": 10.0, "30 eV": 14.6, "50 eV": 17.3, "70 eV": 17.3, "100 eV": 16.0, "200 eV": 11.9, "500 eV": 6.71, "1000 eV": 4.0}, "its_peak": {"eV": 58, "Å²": 17.5}, "BEB_rate_coefficient_for_Maxwellian_electrons_m³_per_s": {"kT = 2 eV": {"value": 1e-15, "with_the_methods'_highest_and_lowest_ionisation_energies": [1e-15, 1.2e-15]}, "kT = 3 eV": {"value": 7.2e-15, "with_the_methods'_highest_and_lowest_ionisation_energies": [7.2e-15, 7.8e-15]}, "kT = 5 eV": {"value": 3.8e-14, "with_the_methods'_highest_and_lowest_ionisation_energies": [3.8e-14, 4e-14]}, "kT = 10 eV": {"value": 1.6e-13, "with_the_methods'_highest_and_lowest_ionisation_energies": [1.6e-13, 1.6e-13]}}, "on_G₀W₀'s_levels": {"G₀W₀_levels_[binding_eV,kinetic_eV,electrons,make-up]": [[9.5, 13.0, 4, "96% I 5p"], [9.7, 13.2, 4, "90% I 5p"], [9.8, 18.1, 2, "83% I 5p"], [10.4, 14.2, 2, "83% I 5p"], [12.0, 53.8, 4, "86% O 2p"], [15.9, 55.2, 2, "64% O 2p"], [20.0, 11.6, 4, "88% I 5s"], [26.2, 36.8, 2, "69% La 5p"], [26.8, 23.6, 4, "96% La 5p"], [30.6, 61.8, 2, "62% O 2s, 21% La 5p"], [45.2, 17.3, 2, "97% La 5s", "DFT's"], [522.6, 793.9, 2, "100% O 1s", "DFT's"]], "BEB_cross_section_Å²": {"10 eV": 0.413, "12 eV": 2.95, "15 eV": 6.72, "20 eV": 11.2, "30 eV": 16.2, "50 eV": 19.2, "70 eV": 19.0, "100 eV": 17.6, "200 eV": 13.0, "500 eV": 7.28, "1000 eV": 4.33}, "its_peak": {"eV": 57, "Å²": 19.3}, "BEB_rate_coefficient_for_Maxwellian_electrons_m³_per_s": {"kT = 2 eV": 1.3e-15, "kT = 3 eV": 8.5e-15, "kT = 5 eV": 4.4e-14, "kT = 10 eV": 1.8e-13}, "agreement": "Its first level, at 9.41 eV, is 1% below ωB97M-V's vertical ionisation energy without its spin–orbit shift. Its peak is 10% above that on Hartree–Fock's levels, and its rate at kT = 3 eV is 18% above theirs."}, "in_ωB97M-V": {"dipole_moment_D": 3.76, "mean_polarisability_Å³": 18.3}, "atoms_in_ωB97X-D3(BJ)_Å": "La 0.000 0.000 0.000; I 0.933 -1.837 2.095; I -2.468 1.567 0.321; O 1.421 0.631 -1.461; H 2.080 0.946 -2.078", "run_times": ["ωB97X-D3(BJ) relaxations of a neutral species, with its vibrations, and its single points in four functionals and with spin–orbit coupling, and its ions at that structure, its Hartree–Fock orbitals and its dipole in small fields, in PySCF (5 atoms): 563 s on 8 vCPUs (AMD EPYC).", "ωB97X-D3(BJ) single points of a neutral and its cation, with the neutral's Hartree–Fock orbitals and G0W0 levels, in PySCF (5 atoms): 76 s on 8 vCPUs (AMD EPYC)."]}